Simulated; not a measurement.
{"formula": "Cs4PuO5", "space_group": "I4", "property": "Bader charges", "method": {"name": "r²SCAN+U (U = 1 eV on Pu), with Bader's analysis of the density", "program": "our DFT code", "known_error": "In our tests on over 100 crystals, our DFT code's and VASP's mean charges of an element differed by 0.01 e in the median, and by about 0.3 e at most, in perchlorates, where our DFT code's match a calculation with all the electrons."}, "notes": ["Sites are numbered by element in the order of the structure's list, and are given only where an element's atoms differ by 0.05 e or more.", "A Bader charge is not an oxidation state: in a salt it's usually smaller, and in an alloy it also counts how the atoms share the space.", "Our own script averages the atoms' charges, and gives any maximum of the density on a bond between two like atoms of a non-metal or metalloid to those atoms.", "The values leave out spin–orbit coupling.", "The remaining notes are on the crystal's structure and ground state.", "r²SCAN+U can choose the wrong magnetic order, or give one to a crystal that really has none."], "caution": "The crystal's structure or ground state is in some doubt; see the notes after the results.", "structure": {"cell": {"a": 8.95, "c": 6.069}, "sites": [["Cs", "8c", 0.0945, 0.2976, 0], ["Pu", "2a", 0, 0, 0.474], ["O", "2a", 0, 0, 0.1329], ["O", "8c", 0.0735, 0.21, 0.5012]], "relaxed_in": "r²SCAN+U (U = 1 eV on Pu)", "starting_structure": "a calculated one from the Alexandria database"}, "values": {"mean_charges_e": {"Cs": 0.83, "Pu": 2.52, "O": -1.17}, "charges_of_unlike_sites_e": {"O1": -1.26, "O2": -1.14}, "mean_basin_volumes_Å3": {"Cs": 35.0, "Pu": 17.1, "O": 17.2}}, "ground_state": {"method": "r²SCAN+U", "program": "our DFT code", "energy_above_hull_meV_per_atom": 11, "magnetic_order": "antiferromagnetic"}, "notes_on_the_results": {"notes": ["The remaining notes are on the crystal's structure and ground state.", "The ground state's moments on plutonium are the spins alone, without the orbital moments that spin–orbit coupling brings. The real moments on plutonium, and their order, may be quite different, or they may vanish."]}, "run_times": {"this_property": ["Our DFT code, r²SCAN+U single point with Bader charges (20 atoms, 108 k-points, spin-polarised): 76 s on 16 vCPUs (AMD EPYC)."]}}